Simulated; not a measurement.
{"property": "capture of carriers at a defect's level", "host": "wurtzite AlN", "formula": "AlN", "space_group": "P6_3mc", "defect": "S on a site of N next to Sc on a site of Al", "symbol": "S_N–Sc_Al", "level": "(+1/0)", "series": ["Capture at the levels of S_N–Sc_Al in wurtzite AlN", "Capture at the (+1/0) level of S_N in wurtzite AlN, alone and with a neighbouring defect", "Capture at the (+1/0) level of Sc_Al in wurtzite AlN, alone and with a neighbouring defect"], "method": "Every value is calculated by DFT, and not measured, in our plane-wave PAW DFT code. Each is under its method's name: the screened hybrid HSE06; DD-r²SCAN, which is r²SCAN with a share of 1/ε∞ = 0.236 of unscreened exact exchange; the middle-range hybrid HISS; or plain r²SCAN, whose gap is too narrow. The cell has 160 sites, on r²SCAN's lattice, with one mean-value k-point and smooth cutoffs centred on 480 eV (HSE06 and HISS) and 510 eV (DD-r²SCAN and r²SCAN). Each charge's start came from a search of many sites, shapes and spins in r²SCAN and HSE06, on an earlier build. HSE06 relaxed those starts. To find two states that a downhill path joins, one charge's structure is then given the other charge and relaxed. Each method relaxed both states at those spins, and followed each along the line through the minima, with closed shells kept unpolarised. Lower electronic states were searched for at both minima's structures, and not at the other points. The points take a looser SCF tolerance than the default, which moved a test's energy by under 0.2 meV. Where the carrier leaves its orbital on the defect, the difference of the two curves is extended as a straight line. Levels have Kumagai and Oba's correction (Phys. Rev. B 89, 195205), and count from that method's own band edges. The ions beyond the cell are added, as a second vibration that a point charge displaces, to the relaxation energies, Huang–Rhys factors, light, barriers and cross-sections. Cross-sections follow Alkauskas, Yan and Van de Walle (Phys. Rev. B 90, 075202), on each method's anharmonic curves. All take HSE06's electron–phonon coupling with the bands within 26 meV of the edge, uncorrected for the cell's charge, and a point charge's Sommerfeld factor at HSE06's harmonic mean mass. That analysis is by our own code. There is no spin–orbit coupling, dispersion term, vibrational entropy or narrowing of the gap by vibrations.", "lab_check": {"result": "This kind missed most of the marks that were set before it was compared with measurements. Only its levels passed. The figures are HSE06's, mostly for Si, Ge and GaN, and no gate oxide or silicon nitride was checked.", "levels": "Passed in HSE06 and DD-r²SCAN, and missed in the other two. 55 of 57 were found, and missed by 0.13 eV on average (10% of the gap), and by up to 0.67. DD-r²SCAN's missed by 0.13, HISS's by 0.18 and r²SCAN's by 0.28. Differences within a host missed by 0.14 eV, which is 90% of their mean size, though those over 0.2 eV had the right sign in 93% of pairs. The only three in oxides (Ga₂O₃ and ZnO) were all about 0.4 eV too shallow (34 to 71% of their depth). HSE06's gaps of GaN and AlN are 8% too narrow, and the other hybrids' 5 to 16% too wide. Oxides' gaps may be further off.", "relaxation_energies": "Missed. 20 were too large by 0.17 eV on average (53% of the measured mean), as an offset and not a factor, and the other hybrids' were larger still. In GaN about 0.07 eV of that comes from how the measured ones are defined. Changes within a host were good to 28%, and those over 0.1 eV had the right sign in 96% of pairs. Ten phonon energies were 37% too low, largely as they leave out the ions beyond the cell.", "light": "Missed. All 16 energies were too low, by 0.45 eV on average (17%; DD-r²SCAN's missed by 12% and HISS's by 11%) and by up to 1.3 in ZnO, though changes over 0.2 eV within a host all had the right sign. Ten widths in GaN were within 11% on average, but their order was unreliable.", "cross_sections": "Missed badly. 30 of 44 got a value. The 16 that release under three times their relaxation energy were off by a median factor of 10, and by up to 10⁵. The other 14 were off by a median factor of about 6,000, and by up to 10¹⁰ or more, nearly all too low, as were all 7 at attractive centres.", "barriers": "Missed. The cross-sections' own had a value for only 11, which missed by 0.02 eV on average, or as much as their size. Of the 16 classical barriers on the curves, 8 were under 0.1 eV, and the rest were 0.12 to 2.3 eV. So a high barrier or a small cross-section here doesn't show that the real capture is slow."}, "known_error": "A random sample, of 69 levels of 25 defects, was repeated in HSE06 in a cell about twice as large, at one k-point. In gaps over 2 eV the levels moved by 0.3% of the gap on average, the relaxation energies by 1.5% of their mean and the barriers by 5% of theirs. In narrower gaps those were 1.3%, 7% and 27%, the last mostly in a few cases. Cross-sections typically moved under twofold, but at worst by over 10⁵ (in Ge). By the later, fuller set of those repeats, about one in nine distances between the minima, and one in seven Huang–Rhys factors, moved by 10% or more. Searching 26 crossings in all coordinates changed their barriers by about 20% of their mean, and lowered 5 by over 0.1 eV. In a small cell, VASP's HSE06 repeated 172 sums of the two relaxation energies to 0.3% of their mean in the wider gaps, and to 0.5% in the narrower. In one more it ended in another electronic state, and was 55% higher. A barrier that rests on an extended curve is rough. Searching 61 defects again, with three times the random moves, found a lower state at 7 of their 183 stable charges (4%).", "definitions": "Q is the mass-weighted distance along the straight line from the higher charge's minimum (x = 0) to the lower's (x = 1). A charge's relaxation energy is its energy at the other's structure above its own minimum. Its phonon energy is from the cell's curvature along Q about that minimum, and its Huang–Rhys factor counts the phonons in its relaxation. A barrier on the curves is the least classical energy at which the two states meet, with the carrier at its band's edge. Tunnelling or a crossing off the line can make a real activation energy far lower, and a repulsive centre's field adds to it. Marcus's is (released − λ)²/4λ, for the mean relaxation energy λ, where the two are within twofold. A capture is inverted if it releases more than the final charge's relaxation energy. Light's energies are vertical ones, between the level and that band's edge. They're given where they lie in the gap and both charges keep the carrier on the defect, and don't show that it glows. A width is at half height, for a Gaussian. It takes one vibration along the line for all those in the cell, and so is narrower than they would give wherever soft and stiff ones both take part. A cross-section is for direct capture by many phonons alone, into one final structure, and is the coefficient over √(3kT/m), with the density-of-states mass. It leaves out capture through excited or hydrogen-like states, other vibrations, Auger capture and light, so a real one can be far larger. The carrier is taken to be in its band, though many oxides trap holes by themselves. A host's atom between the sites, with an empty site beside it, has sometimes just swung aside by about 1 Å, with its bonds whole. A small v is a vacancy.", "notes_with_values_in_HSE06_unless_they_name_another_method": ["Some of these results are doubtful; see the notes after them."], "band_gap_eV": {"HSE06": 5.59, "DD-r²SCAN": 6.65, "HISS": 6.62, "r²SCAN": 4.91}, "level_above_valence_band_eV": {"HSE06": 4.88, "DD-r²SCAN": 5.43, "HISS": 5.4, "r²SCAN": 4.31}, "distance_between_the_minima_u½Å": {"HSE06": 1.03, "DD-r²SCAN": 1.09, "HISS": 1.01, "r²SCAN": 1.12}, "longest_move_of_an_atom_Å": {"HSE06": 0.1, "DD-r²SCAN": 0.11, "HISS": 0.1, "r²SCAN": 0.11}, "part_of_each_relaxation_energy_from_ions_beyond_the_cell_eV": 0.2, "states": [{"charge": 1, "net_spin_μB": 0, "structure_in_HSE06": "One Sc lies 0.57 Å from a 4-fold site of Al, with 4 N at 2.01 to 2.38 Å and 1 S at 2.42 Å. One S lies on a 4-fold site of N, with 3 Al at 2.21 Å and 1 Sc at 2.42 Å. Those two atoms are 2.42 Å apart.", "relaxation_energy_eV": {"HSE06": 0.61, "DD-r²SCAN": 0.67, "HISS": 0.68, "r²SCAN": 0.62}, "phonon_energy_meV": {"HSE06": 59, "DD-r²SCAN": 59, "HISS": 64, "r²SCAN": 54}, "Huang_Rhys_factor": {"HSE06": 8.9, "DD-r²SCAN": 9.7, "HISS": 9.2, "r²SCAN": 9.6}}, {"charge": 0, "net_spin_μB": 1, "structure_in_HSE06": "One Sc lies 0.55 Å from a 4-fold site of Al, with 4 N at 2.04 to 2.46 Å and 1 S at 2.39 Å. One S lies on a 4-fold site of N, with 3 Al at 2.19 Å and 1 Sc at 2.39 Å. Those two atoms are 2.39 Å apart.", "relaxation_energy_eV": {"HSE06": 0.57, "DD-r²SCAN": 0.62, "HISS": 0.64, "r²SCAN": 0.54}, "phonon_energy_meV": {"HSE06": 54, "DD-r²SCAN": 54, "HISS": 60, "r²SCAN": 49}, "Huang_Rhys_factor": {"HSE06": 8.5, "DD-r²SCAN": 9.5, "HISS": 9.1, "r²SCAN": 8.8}}], "electron_capture": {"reaction": "S_N–Sc_Al(+1) + e⁻ → S_N–Sc_Al(0)", "centre": "attractive", "energy_released_eV": {"HSE06": 0.72, "DD-r²SCAN": 1.22, "HISS": 1.21, "r²SCAN": 0.59}, "barrier_rests_on_an_extended_curve_in": "HSE06, DD-r²SCAN, HISS and r²SCAN", "barrier_on_the_curves_eV": {"HSE06": 0.01, "r²SCAN": 0.0}, "Marcus's_barrier_eV": {"HSE06": 0.01, "DD-r²SCAN": 0.13, "HISS": 0.12, "r²SCAN": 0.0}, "emitted_light_eV": {"HSE06": 0.15, "DD-r²SCAN": 0.6, "HISS": 0.57}, "absorbed_light_that_frees_the_carrier_eV": {"HSE06": 1.33, "DD-r²SCAN": 1.89, "HISS": 1.89, "r²SCAN": 1.21}, "doubts_on_the_cross_section": "An attractive centre often captures much faster through its hydrogen-like states.", "direct_multiphonon_cross_section_at_300_K_cm²": {"HSE06": 2.6e-15, "DD-r²SCAN": 2.8e-16, "HISS": 3.2e-16, "r²SCAN": 3.6e-15}, "its_range_among_the_hybrids_in_decades": 1.0, "in_HSE06": {"coupling_eV_per_u½Å": 0.013, "coupling_taken_at": "S_N–Sc_Al(0)", "Sommerfeld_factor_at_300_K": 11.0, "coefficient_at_300_K_cm³_per_s": 5.6e-08, "cross_section_cm²": {"150 K": 5.2e-15, "450 K": 1.7e-15}, "its_activation_energy_near_300_K_eV": -0.03}}, "hole_capture": {"reaction": "S_N–Sc_Al(0) + h⁺ → S_N–Sc_Al(+1)", "centre": "neutral", "energy_released_eV": {"HSE06": 4.88, "DD-r²SCAN": 5.43, "HISS": 5.4, "r²SCAN": 4.31}, "barrier_on_the_curves_eV": {"HSE06": "over 2.5", "DD-r²SCAN": "over 2.5", "HISS": "over 2.5", "r²SCAN": "over 2.5"}, "Marcus's_barrier_eV": {"HSE06": "over 2.5", "DD-r²SCAN": "over 2.5", "HISS": "over 2.5", "r²SCAN": "over 2.5"}, "emitted_light_eV": {"HSE06": 4.26, "DD-r²SCAN": 4.76, "HISS": 4.73, "r²SCAN": 3.69}, "its_width_at_0_K_eV": {"HSE06": 0.51, "DD-r²SCAN": 0.52, "HISS": 0.54, "r²SCAN": 0.51}, "absorbed_light_that_frees_the_carrier_eV": {"HSE06": 5.44, "DD-r²SCAN": 6.04, "HISS": 6.04, "r²SCAN": 4.86}, "doubts_on_the_cross_section": "In HSE06 the capture releases over three times its relaxation energy, where one vibration gives far too little, and other routes usually take over.", "direct_multiphonon_cross_section_at_300_K_cm²": {"HSE06": "under 1e-24", "DD-r²SCAN": "under 1e-24", "HISS": "under 1e-24", "r²SCAN": "under 1e-24"}, "in_HSE06": {"coupling_eV_per_u½Å": 0.041, "coupling_taken_at": "S_N–Sc_Al(0)", "Sommerfeld_factor_at_300_K": 1.0}}, "agreement_between_methods": {"the_level_lies": {"in the gap's upper half": "HSE06, DD-r²SCAN, HISS and r²SCAN"}, "the_lower_barrier_on_the_curves_is": {"the electron's": "HSE06, DD-r²SCAN, HISS and r²SCAN"}, "the_electron's_capture_is": {"inverted": "HSE06, DD-r²SCAN, HISS and r²SCAN"}, "the_hole's_capture_is": {"inverted": "HSE06, DD-r²SCAN, HISS and r²SCAN"}, "range_of_λ_among_the_hybrids_as_percent_of_its_mean": 11}, "atoms_in_HSE06": {"orbital_that_takes_the_carrier": "By Löwdin's projections at x = 0.5 and one k-point, which can make like atoms differ, it has 65% on Sc1 (mostly d), and 3% on the half of the atoms that is furthest from the defect.", "bonds_and_near_distances_that_change_most_Å_from_+1_to_0": ["N3–Sc1 2.018 → 2.137", "N4–Sc1 2.377 → 2.458", "N4–Al5 1.990 → 1.944", "N1–Sc1 2.014 → 2.049", "Al4–N3 1.884 → 1.850", "N2–Sc1 2.014 → 2.045"], "columns": "atom | place at x = 0, in Å from the defect's middle | move to x = 1, in Å | moments at x = 0 and 1, in μB | Bader charges likewise", "nearest_atoms": ["Sc1 | 0.00 0.00 -1.21 | 0.00 0.10 0.03 | 0.00 0.49 | 1.90 1.59", "S1 | 0.00 0.00 1.21 | 0.00 0.00 0.00 | 0.00 0.08 | -1.63 -1.73", "N1 | -1.74 1.01 -1.33 | -0.07 0.02 -0.04 | 0.00 0.01 | -2.32 -2.39", "N2 | 1.74 1.01 -1.33 | 0.07 0.02 -0.04 | 0.00 0.01 | -2.32 -2.38", "N3 | 0.00 -2.01 -1.33 | 0.00 -0.02 0.00 | 0.00 0.03 | -2.32 -2.40", "Al1 | 1.80 1.04 1.94 | -0.02 -0.01 0.00 | 0.00 0.01 | 2.46 2.46", "Al2 | -1.80 1.05 1.94 | 0.02 -0.01 0.00 | 0.00 0.01 | 2.46 2.46", "Al3 | 0.00 -2.08 1.94 | 0.00 0.02 0.00 | 0.00 0.02 | 2.46 2.46", "N4 | 0.00 0.00 -3.59 | 0.00 0.01 -0.05 | 0.00 0.01 | -2.44 -2.48", "Al4 | 0.00 -1.92 -3.21 | 0.00 0.04 0.04 | 0.00 0.02 | 2.48 2.48", "Al5 | 0.00 0.01 -5.58 | 0.00 0.00 0.00 | 0.00 0.00 | 2.48 2.48"]}, "curves_in_HSE06": {"columns": "x | Q in u½Å | the cell's energy in eV above its own minimum, of S_N–Sc_Al(+1) | of S_N–Sc_Al(0). Brackets mark a point that the curve leaves out, as one charge's electrons are changing their state there or before it, and a dash one that wasn't obtained.", "points": ["-2.32 | -2.38 | 2.616 | –", "-1.73 | -1.78 | 1.413 | –", "-1.16 | -1.19 | 0.611 | –", "-0.57 | -0.59 | 0.146 | (0.774)", "0.00 | 0.00 | 0.000 | (0.366)", "0.25 | 0.26 | 0.027 | 0.210", "0.50 | 0.51 | 0.106 | 0.093", "0.75 | 0.77 | 0.236 | 0.023", "1.00 | 1.03 | 0.415 | 0.000", "1.61 | 1.66 | 1.052 | 0.138", "2.28 | 2.34 | 2.048 | 0.596", "2.97 | 3.05 | 3.384 | 1.397", "3.69 | 3.80 | 5.119 | 2.597"]}, "host_crystal": {"primitive_cell_Å": ["3.1071 0.0000 0.0000", "-1.5536 2.6908 0.0000", "0.0000 0.0000 4.9789"], "supercell_matrix": [[-4, 0, 0], [1, -2, 2], [2, 5, 0]], "nearest_image_Å": 12.4, "means_over_directions_in_r²SCAN": {"optical_permittivity": 4.24, "static_permittivity": 8.23, "mean_longitudinal_optical_phonon_meV": 113}, "masses_of_one_band_and_valley_in_HSE06": {"electron": {"density_of_states": 0.3, "harmonic_mean": 0.3}, "hole": {"density_of_states": 1.6, "harmonic_mean": 0.64}}}, "notes_on_the_results": {"notes_with_values_in_HSE06_unless_they_name_another_method": ["In HSE06, DD-r²SCAN, HISS and r²SCAN the carrier changes its orbital on the defect between the minima. The curves keep to one orbital, so barriers beyond that change are less sure."]}, "run_times": ["HSE06 relaxation and search for lower electronic states in our DFT code, 3 runs (160 atoms): 16 to 26 s each on one H100.", "HSE06 in our DFT code: both charges' relaxations, the points of both curves, and the searches for lower electronic states (160 atoms): 148 s on one H100.", "HSE06 relaxation of the perfect supercell, and band edges in the primitive cell, in our DFT code (160 atoms): 16 s on one H200.", "HSE06 electron–phonon couplings with the band edges in our DFT code (160 atoms): 87 s on one H100.", "DD-r²SCAN in our DFT code: both charges' relaxations, the points of both curves, and the searches for lower electronic states (160 atoms): 179 s on one H100.", "DD-r²SCAN relaxation of the perfect supercell, and band edges in the primitive cell, in our DFT code (160 atoms): 17 s on one H200.", "HISS in our DFT code: both charges' relaxations, the points of both curves, and the searches for lower electronic states (160 atoms): 228 s on one H100.", "HISS relaxation of the perfect supercell, and band edges in the primitive cell, in our DFT code (160 atoms): 34 s on one H200.", "r²SCAN in our DFT code: both charges' relaxations, the points of both curves, and the searches for lower electronic states (160 atoms): 508 s on 32 vCPUs (AMD EPYC 9755).", "r²SCAN relaxation of the perfect supercell, and band edges in the primitive cell, in our DFT code (160 atoms): 12 s on one H200."]}